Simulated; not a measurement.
{"formula": "CrB4", "space_group": "Pnnm", "property": "surface energy and work function", "of": {"face": "(1 0 1)", "termination": "B, with B at 0.15 Å and Cr at 0.55 Å beneath it as cut"}, "method": {"name": "r²SCAN on a slab", "program": "dft", "known_error": "In our r²SCAN tests, work functions were 0.2 eV too low on average and up to 0.7 (37 faces of 16 crystals), and five elements' mean surface energies within 21% of measurement; compounds' are untested."}, "notes": ["The slab has no spin, so any moment that Cr would take up at the face is left out.", "The surface stress is rough: in our test on one face of a metal, it went from 0.8 to 1.9 N/m with the mesh and the thickness.", "The cut breaks 26.7 Cr–B (2.16 to 2.25 Å), 13.4 B–B (1.83 Å) and 3.3 Cr–Cr (2.85 Å) bonds per nm², for the two new faces together.", "The slab is bare and stoichiometric. A learned potential (PET-OMat) chose its cut and starting positions, from which r²SCAN relaxed it. A reconstruction may have been missed, and no other thickness was tried."], "values": {"surface_energy_J_per_m2": 2.45, "work_function_eV": 5.27, "tensile_surface_stress_averaged_over_directions_N_per_m": 0.2, "outer_atoms_move_out_from_slab_middle_A": {"B": -0.1}}, "structure": {"cell": {"a": 4.705, "b": 5.445, "c": 2.846}, "sites": [["Cr", "2a", 0, 0, 0], ["B", "4g", 0.1633, 0.3683, 0], ["B", "4g", 0.2256, 0.6804, 0]], "relaxed_in": "r²SCAN", "starting_structure": "a calculated one from the Materials Project", "slab": {"atoms": 50, "thickness_A": 12.2, "surface_cell": {"a": 5.44, "b": 5.5, "gamma": 90.0}}}, "ground_state": {"method": "r²SCAN", "program": "dft", "energy_above_hull_meV_per_atom": 0, "magnetic_order": "none"}, "run_times": {"this_property": ["The learned potential PET-OMat, screening and relaxations of candidate slabs, 3 runs (at most 112 atoms): from 58 s (1 face) to 6.0 min (14 faces) on 16 vCPUs (AMD EPYC), summing to 8.3 min.", "r²SCAN relaxation in a fixed cell, 4 runs (cell with vacuum): from 2.4 min (30 atoms, 91 k-points, 13 steps) to 7.3 min (60 atoms, 49 k-points, 5 steps) on 16 vCPUs, summing to 18 min.", "r²SCAN single point, 8 runs: from 7 s (20 atoms, 1,200 k-points) to 84 s (60 atoms, 100 k-points, cell with vacuum) on 16 vCPUs, summing to 4.3 min.", "Together these used 8.1 vCPU-hours.", "These runs were for 4 cuts of its faces together."]}}